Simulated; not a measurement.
{"formula": "MgSnGeCl6", "space_group": "P4_2nm", "property": "Bader charges", "method": {"name": "r²SCAN+rVV10, with Bader's analysis of the density", "program": "our DFT code", "known_error": "In our tests on over 100 crystals, our DFT code's and VASP's mean charges of an element differed by 0.01 e in the median, and by about 0.3 e at most, in perchlorates, where our DFT code's match a calculation with all the electrons."}, "notes": ["A Bader charge is not an oxidation state: in a salt it's usually smaller, and in an alloy it also counts how the atoms share the space.", "Our own script averages the atoms' charges, and gives any maximum of the density on a bond between two like atoms of a non-metal or metalloid to those atoms.", "The values leave out spin–orbit coupling.", "The remaining notes are on the crystal's structure and ground state.", "The gap of a halide in r²SCAN+rVV10 is typically 25 to 35% too narrow, by our tests."], "values": {"mean_charges_e": {"Mg": 1.74, "Sn": 1.38, "Ge": 1.22, "Cl": -0.72}, "mean_basin_volumes_Å3": {"Mg": 5.6, "Sn": 21.9, "Ge": 16.6, "Cl": 31.8}}, "structure": {"cell": {"a": 6.301, "c": 11.849}, "sites": [["Mg", "2a", 0, 0, 0], ["Sn", "2a", 0, 0, 0.3335], ["Ge", "2a", 0, 0, 0.6683], ["Cl", "4c", 0.1832, 0.1832, 0.8366], ["Cl", "4c", 0.1992, 0.1992, 0.1517], ["Cl", "4c", 0.2207, 0.2207, 0.5059]], "relaxed_in": "r²SCAN+rVV10", "starting_structure": "a calculated one from the Alexandria database"}, "ground_state": {"method": "r²SCAN+rVV10", "program": "our DFT code", "energy_above_hull_meV_per_atom": 83, "magnetic_order": "none"}, "run_times": {"this_property": ["Our DFT code, r²SCAN+rVV10 single point with Bader charges (18 atoms, 100 k-points): 1.7 min on 4 vCPUs (Intel Xeon)."]}}